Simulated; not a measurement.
{"material": "Co on GaN(000-1)", "family": "contacts to nitride semiconductors", "design": {"semiconductor": "GaN", "face": "(000-1)", "contact": "Co"}, "name": "Co on GaN(000-1)", "semiconductor": "GaN", "semiconductor_face": "(000-1)", "contact": "Co", "contact_structure": "hcp", "contact_space_group": "P6_3/mmc", "spin": "collinear, started from parallel moments", "terminating_element": null, "segregated_element": null, "method": "Periodic cells of alternating semiconductor and contact, each with two interfaces and its own orientation of the contact, which takes the strain. The learned potential PET-MAD chose each cell's endings and arrangement. Our DFT code then relaxed all but the semiconductor's middle in r²SCAN (PAW, 480 eV). A barrier joins r²SCAN's Fermi level to the bulk's HSE06 band edges through the electrostatic potential in that middle, with spin–orbit coupling in the valence edge. It is the named face's, and the interface energy is the mean of that face's and the opposite one's. The interface energy is against the bulk semiconductor and the strained contact, whose strain energy is r²SCAN's, at the chemical potentials given, which are in the middle of any range that is left free, and against the pure element for any added atoms. What any stress in that crystal adds to their difference is taken out. The comparison with measurements doesn't test that strain energy. The interface energy with no reservoir has each cell at the potentials that favour it least, of those that the two crystals allow. A relaxation has settled once its forces are under 0.12 eV/Å and the next step promises under 0.03 eV, or once they are under 0.35 eV/Å and two steps have gained under 0.03 eV.", "check_against_measurements": {"summary": "This method failed its comparison with measurements on such contacts. Against published electron barriers of 13 contacts on GaN and AlN, it was 1.16 eV off (root mean square), though studies of n-type and p-type layers differ by more than that among themselves. Within one study, the difference between two contacts was 1.00 eV off, which is worse than the 0.42 eV of predicting none. AlGaN₂, BN, most compounds and interface energies are unchecked. That comparison came before the search was made to favour stoichiometric faces, and a rerun of most of its cases was still worse than predicting none. The calculated gaps of GaN and AlN are 3.15 and 5.61 eV, against a measured 3.43 (Liu et al., MRS Proceedings) and 6.02 (Physical Review B 82, 075208, 2010). So these values are this method's, and aren't known to be a real contact's.", "properties": {}}, "notes": ["on this polar face the barrier is rough, as the potential's slope in the semiconductor's middle is followed in a straight line to the face", "every interface is clean and at 0 K; the search lets the outer 3 to 4 Å of each crystal mix, which for a reactive metal can take up most or all of the contact, as that may be only 11 Å thick", "the search is short and can miss the lowest arrangement, and the barriers have no image lowering or band bending", "the k-mesh is shifted to leave out the zone's centre, so states at a band's very edge aren't sampled; a negative barrier means that the Fermi level lies in the band, and its size is rough", "VASP supplied the band edges' small steps from the k-mesh to the true extrema, and the spin–orbit shift", "in choosing the cells, any more or less N than a stoichiometric face has was priced at whichever end of the semiconductor's range of chemical potentials favours it least", "the search could add or remove outer atoms, so the element that meets the contact needn't be the one that usually ends this face"], "electron_barrier_eV": 0.99, "hole_barrier_eV": 2.16, "hse06_band_gap_eV": 3.15, "interface_energy_J_per_m2": 2.29, "interface_energy_with_no_reservoir_J_per_m2": 2.36, "values_are": "means over the cells", "cells_without_a_result": 0, "barrier_standard_error_eV": 0.19, "barrier_standard_error_is": "from the 0.27 eV by which such a contact's cells usually scatter", "chemical_potentials_against_the_elements_eV": {"Ga": -0.65, "N": -0.65, "Co": 0.0}, "cells": [{"contact_face": "(0001)", "contact_strains_percent": [-1.4, -1.4], "area_angstrom2": 61.6, "formula": "Co84Ga63N63", "electron_barrier_eV": 0.91, "hole_barrier_eV": 2.24, "interface_energy_J_per_m2": 2.15, "rough_electron_barrier_at_the_opposite_face_eV": 1.55, "k_mesh": [4, 4, 1], "largest_force_eV_per_angstrom": 0.07, "relaxation_settled": true, "thickest_mixed_layer_angstrom": 0.0, "contact_atoms": 84, "contact_atoms_over_3.6_angstrom_from_the_semiconductors": 60, "structure_from_the_learned_potential": {"lattice_angstrom": [[6.377, 5.523, 0.0], [-7.971, 2.761, 0.0], [-0.278, -3.234, 37.222]], "species": ["Co", "Co", "Co", "Co", "Co", "Co", "Co", "Co", "Co", "Co", "Co", "Co", "Co", "Co", "Co", "Co", "Co", "Co", "Co", "Co", "Co", "Co", "Co", "Co", "Ga", "Ga", "Ga", "Ga", "Ga", "Ga", "Ga", "N", "N", "N", "N", "N", "N", "N", "Ga", "Ga", "Ga", "Ga", "Ga", "Ga", "Ga", "N", "N", "N", "N", "N", "N", "N", "Ga", "Ga", "Ga", "Ga", "Ga", "Ga", "Ga", "N", "N", "N", "N", "N", "N", "N", "Ga", "Ga", "Ga", "Ga", "Ga", "Ga", "Ga", "N", "N", "N", "N", "N", "N", "N", "Ga", "Ga", "Ga", "Ga", "Ga", "Ga", "Ga", "N", "N", "N", "N", "N", "N", "N", "Ga", "Ga", "Ga", "Ga", "Ga", "Ga", "Ga", "N", "N", "N", "N", "N", "N", "N", "Ga", "Ga", "Ga", "Ga", "Ga", "Ga", "Ga", "N", "N", "N", "N", "N", "N", "N", "Ga", "Ga", "Ga", "Ga", "Ga", "Ga", "Ga", "N", "N", "N", "N", "N", "N", "N", "Ga", "Ga", "Ga", "Ga", "Ga", "Ga", "Ga", "N", "N", "N", "N", "N", "N", "N", "Co", "Co", "Co", "Co", "Co", "Co", "Co", "Co", "Co", "Co", "Co", "Co", "Co", "Co", "Co", "Co", "Co", "Co", "Co", "Co", "Co", "Co", "Co", "Co", "Co", "Co", "Co", "Co", "Co", "Co", "Co", "Co", "Co", "Co", "Co", "Co", "Co", "Co", "Co", "Co", "Co", "Co", "Co", "Co", "Co", "Co", "Co", "Co", "Co", "Co", "Co", "Co", "Co", "Co", "Co", "Co", "Co", "Co", "Co", "Co"], "cartesian_positions_angstrom": [[1.329, 4.163, -15.009], [-5.034, 5.085, -15.008], [0.541, 1.851, -15.007], [-1.066, 3.691, -14.963], [3.725, 4.634, -14.962], [-5.825, 2.774, -14.96], [-1.853, 1.396, -14.95], [2.131, 6.463, -14.95], [-3.444, 3.239, -14.95], [-2.65, 5.547, -14.924], [-0.264, 5.997, -14.924], [-1.846, 7.839, -14.921], [1.604, 2.778, -13.14], [-0.775, 2.316, -13.077], [2.39, 5.068, -13.076], [-4.777, 3.712, -13.076], [0.026, 4.614, -13.071], [-3.989, 5.988, -13.068], [-7.17, 3.256, -13.067], [-3.179, 1.858, -13.034], [-2.37, 4.15, -13.023], [0.808, 6.935, -13.023], [4.777, 5.533, -13.021], [-1.584, 6.46, -12.981], [-1.607, 2.764, -10.751], [-4.781, 2.743, -10.751], [3.202, 5.526, -10.751], [1.595, 2.757, -10.748], [-3.18, 5.503, -10.745], [6.36, 5.52, -10.745], [0.011, 5.533, -10.746], [-1.594, 6.439, -10.06], [-6.382, 3.672, -10.056], [-0.002, 3.684, -10.057], [3.196, 3.675, -10.056], [-3.192, 3.674, -10.04], [-1.596, 0.92, -10.04], [1.6, 6.438, -10.039], [-6.378, 3.677, -8.104], [-0.001, 3.68, -8.105], [3.191, 3.678, -8.105], [-1.593, 6.439, -8.101], [-3.188, 3.677, -8.094], [1.596, 6.44, -8.093], [-1.595, 0.918, -8.094], [1.594, 2.758, -7.467], [6.376, 5.518, -7.463], [-0.001, 5.519, -7.462], [-3.187, 5.519, -7.462], [-4.784, 2.759, -7.459], [-1.593, 2.758, -7.458], [3.188, 5.517, -7.459], [-4.783, 2.761, -5.507], [-3.188, 5.522, -5.509], [-1.592, 2.761, -5.507], [-0.0, 5.522, -5.509], [0.001, -0.001, -5.509], [1.595, 2.76, -5.512], [3.189, 5.521, -5.507], [-6.378, 3.681, -4.87], [3.188, 3.68, -4.87], [-3.189, 3.681, -4.871], [-1.595, 6.442, -4.87], [-1.593, 0.919, -4.87], [0.002, 3.681, -4.871], [1.594, 6.441, -4.87], [-6.377, 3.682, -2.917], [3.188, 3.682, -2.917], [-3.188, 3.682, -2.917], [-1.594, 6.443, -2.917], [-1.594, 0.92, -2.917], [0.0, 3.682, -2.917], [1.594, 6.443, -2.917], [-4.783, 2.761, -2.277], [-3.188, 5.522, -2.277], [-1.594, 2.761, -2.277], [0.0, 5.522, -2.277], [0.0, 0.0, -2.277], [1.594, 2.761, -2.277], [3.188, 5.522, -2.277], [-4.783, 2.761, -0.32], [-3.188, 5.522, -0.32], [-1.594, 2.761, -0.32], [0.0, 5.522, -0.32], [0.0, 0.0, -0.32], [1.594, 2.761, -0.32], [3.188, 5.522, -0.32], [-6.377, 3.682, 0.32], [3.188, 3.682, 0.32], [-3.188, 3.682, 0.32], [-1.594, 6.443, 0.32], [-1.594, 0.92, 0.32], [0.0, 3.682, 0.32], [1.594, 6.443, 0.32], [-6.377, 3.682, 2.277], [3.188, 3.682, 2.277], [-3.188, 3.682, 2.277], [-1.594, 6.443, 2.277], [-1.594, 0.92, 2.277], [0.0, 3.682, 2.277], [1.594, 6.443, 2.277], [-4.783, 2.761, 2.917], [-3.188, 5.522, 2.917], [-1.594, 2.761, 2.917], [0.0, 5.522, 2.917], [0.0, 0.0, 2.917], [1.594, 2.761, 2.917], [3.188, 5.522, 2.917], [-4.782, 2.763, 4.859], [-3.189, 5.526, 4.859], [-1.592, 2.765, 4.859], [-0.001, 5.527, 4.866], [0.001, 0.003, 4.858], [1.594, 2.762, 4.866], [3.192, 5.527, 4.866], [-6.378, 3.675, 5.515], [3.191, 3.682, 5.51], [-3.188, 3.684, 5.509], [-1.602, 6.451, 5.514], [-1.586, 0.927, 5.515], [-0.003, 3.683, 5.51], [1.595, 6.449, 5.509], [-3.188, 3.686, 7.445], [-1.586, 0.932, 7.455], [-1.605, 6.451, 7.455], [-6.376, 3.675, 7.456], [1.596, 6.451, 7.453], [-0.004, 3.686, 7.454], [3.19, 3.682, 7.454], [-0.015, 5.536, 8.071], [3.204, 5.535, 8.071], [1.593, 2.747, 8.074], [-3.187, 5.51, 8.122], [-4.77, 2.776, 8.121], [-1.611, 2.772, 8.122], [-0.001, 0.004, 8.153], [-0.004, 5.519, 10.014], [3.185, 5.537, 10.014], [1.607, 2.765, 10.018], [-4.778, 2.742, 10.061], [-3.209, 5.538, 10.062], [-1.571, 2.78, 10.062], [-1.594, 8.288, 10.102], [0.034, 3.689, 10.576], [1.581, 6.42, 10.578], [3.174, 3.715, 10.578], [-1.633, 6.427, 10.775], [-1.591, 0.971, 10.779], [-6.338, 3.658, 10.779], [-3.188, 3.686, 10.95], [0.44, 3.703, 12.445], [1.381, 6.059, 12.445], [2.953, 4.067, 12.446], [-1.07, 5.61, 12.506], [3.788, 6.414, 12.507], [2.056, 1.806, 12.507], [-6.619, 2.39, 12.514], [-0.352, 1.371, 12.517], [-2.605, 7.309, 12.523], [-1.914, 3.255, 12.581], [-4.207, 2.797, 12.584], [-3.456, 5.013, 12.584], [0.285, 5.07, 14.392], [2.643, 5.509, 14.393], [1.843, 3.247, 14.393], [-0.527, 2.778, 14.427], [1.064, 7.358, 14.427], [4.234, 3.689, 14.427], [1.039, 0.944, 14.451], [-1.307, 6.918, 14.452], [5.039, 5.963, 14.452], [-2.108, 4.626, 14.481], [-2.921, 2.281, 14.481], [-4.546, 4.158, 14.481], [-3.458, 5.072, 16.403], [-6.644, 2.309, 16.392], [5.311, 4.605, 16.394], [2.914, 4.148, 16.388], [0.53, 3.692, 16.389], [2.115, 1.856, 16.396], [-0.272, 1.388, 16.394], [-2.664, 0.916, 16.398], [1.328, 5.984, 16.388], [-1.054, 5.529, 16.397], [-1.858, 3.227, 16.404], [-4.256, 2.764, 16.403], [-2.128, 4.606, 18.351], [-5.315, 1.844, 18.339], [-1.334, 6.906, 18.342], [4.244, 3.687, 18.346], [1.854, 3.23, 18.345], [-4.52, 4.149, 18.346], [1.057, 0.929, 18.341], [-1.335, 0.466, 18.346], [2.654, 5.525, 18.345], [0.264, 5.065, 18.343], [-0.535, 2.769, 18.348], [-2.924, 2.306, 18.351], [-3.451, 5.069, 20.303], [-6.645, 2.306, 20.272], [5.306, 4.607, 20.288], [2.919, 4.147, 20.3], [0.526, 3.681, 20.303], [2.125, 1.851, 20.288], [-0.278, 1.39, 20.292], [-2.665, 0.93, 20.302], [1.328, 5.983, 20.288], [-1.064, 5.518, 20.294], [-1.863, 3.227, 20.313], [-4.247, 2.772, 20.293]]}, "structure_relaxed_in_r2scan": {"lattice_angstrom": [[6.377, 5.523, 0.0], [-7.971, 2.761, 0.0], [-0.294, -3.23, 37.841]], "species": ["Co", "Co", "Co", "Co", "Co", "Co", "Co", "Co", "Co", "Co", "Co", "Co", "Co", "Co", "Co", "Co", "Co", "Co", "Co", "Co", "Co", "Co", "Co", "Co", "Ga", "Ga", "Ga", "Ga", "Ga", "Ga", "Ga", "N", "N", "N", "N", "N", "N", "N", "Ga", "Ga", "Ga", "Ga", "Ga", "Ga", "Ga", "N", "N", "N", "N", "N", "N", "N", "Ga", "Ga", "Ga", "Ga", "Ga", "Ga", "Ga", "N", "N", "N", "N", "N", "N", "N", "Ga", "Ga", "Ga", "Ga", "Ga", "Ga", "Ga", "N", "N", "N", "N", "N", "N", "N", "Ga", "Ga", "Ga", "Ga", "Ga", "Ga", "Ga", "N", "N", "N", "N", "N", "N", "N", "Ga", "Ga", "Ga", "Ga", "Ga", "Ga", "Ga", "N", "N", "N", "N", "N", "N", "N", "Ga", "Ga", "Ga", "Ga", "Ga", "Ga", "Ga", "N", "N", "N", "N", "N", "N", "N", "Ga", "Ga", "Ga", "Ga", "Ga", "Ga", "Ga", "N", "N", "N", "N", "N", "N", "N", "Ga", "Ga", "Ga", "Ga", "Ga", "Ga", "Ga", "N", "N", "N", "N", "N", "N", "N", "Co", "Co", "Co", "Co", "Co", "Co", "Co", "Co", "Co", "Co", "Co", "Co", "Co", "Co", "Co", "Co", "Co", "Co", "Co", "Co", "Co", "Co", "Co", "Co", "Co", "Co", "Co", "Co", "Co", "Co", "Co", "Co", "Co", "Co", "Co", "Co", "Co", "Co", "Co", "Co", "Co", "Co", "Co", "Co", "Co", "Co", "Co", "Co", "Co", "Co", "Co", "Co", "Co", "Co", "Co", "Co", "Co", "Co", "Co", "Co"], "cartesian_positions_angstrom": [[1.328, 4.163, -15.133], [-5.019, 5.086, -15.131], [0.551, 1.842, -15.127], [-1.048, 3.69, -15.07], [3.735, 4.624, -15.073], [-5.821, 2.775, -15.068], [-1.849, 1.386, -15.059], [2.135, 6.469, -15.062], [-3.422, 3.236, -15.06], [-2.622, 5.54, -15.025], [-0.259, 6.01, -15.017], [-1.847, 7.828, -15.018], [1.611, 2.78, -13.202], [-0.768, 2.328, -13.13], [2.412, 5.064, -13.14], [-4.776, 3.707, -13.135], [0.042, 4.595, -13.104], [-4.0, 5.992, -13.11], [-7.144, 3.273, -13.097], [-3.166, 1.858, -13.078], [-2.381, 4.145, -13.045], [0.836, 6.918, -13.042], [4.794, 5.558, -13.044], [-1.579, 6.46, -12.931], [-1.6, 2.767, -10.762], [-4.788, 2.753, -10.761], [3.2, 5.523, -10.761], [1.591, 2.762, -10.758], [-3.173, 5.508, -10.742], [6.358, 5.516, -10.74], [0.003, 5.54, -10.74], [-1.595, 6.443, -10.042], [-6.385, 3.677, -10.064], [-0.003, 3.69, -10.062], [3.196, 3.677, -10.067], [-3.192, 3.674, -10.054], [-1.599, 0.925, -10.051], [1.601, 6.444, -10.055], [-6.381, 3.681, -8.111], [-0.001, 3.684, -8.11], [3.19, 3.68, -8.113], [-1.595, 6.443, -8.092], [-3.188, 3.68, -8.102], [1.594, 6.446, -8.102], [-1.598, 0.92, -8.101], [1.594, 2.761, -7.467], [6.375, 5.524, -7.458], [0.001, 5.523, -7.458], [-3.19, 5.521, -7.459], [-4.785, 2.764, -7.461], [-1.593, 2.761, -7.46], [3.186, 5.52, -7.461], [-4.784, 2.762, -5.511], [-3.19, 5.522, -5.509], [-1.594, 2.762, -5.51], [0.0, 5.522, -5.509], [-0.0, 0.001, -5.508], [1.594, 2.761, -5.515], [3.187, 5.522, -5.511], [-6.377, 3.683, -4.867], [3.187, 3.682, -4.867], [-3.189, 3.682, -4.867], [-1.595, 6.443, -4.866], [-1.595, 0.92, -4.867], [0.001, 3.681, -4.867], [1.594, 6.444, -4.867], [-6.377, 3.682, -2.917], [3.188, 3.682, -2.917], [-3.188, 3.682, -2.917], [-1.594, 6.443, -2.917], [-1.594, 0.92, -2.917], [0.0, 3.682, -2.917], [1.594, 6.443, -2.917], [-4.783, 2.761, -2.277], [-3.188, 5.522, -2.277], [-1.594, 2.761, -2.277], [0.0, 5.522, -2.277], [0.0, 0.0, -2.277], [1.594, 2.761, -2.277], [3.188, 5.522, -2.277], [-4.783, 2.761, -0.32], [-3.188, 5.522, -0.32], [-1.594, 2.761, -0.32], [0.0, 5.522, -0.32], [0.0, 0.0, -0.32], [1.594, 2.761, -0.32], [3.188, 5.522, -0.32], [-6.377, 3.682, 0.32], [3.188, 3.682, 0.32], [-3.188, 3.682, 0.32], [-1.594, 6.443, 0.32], [-1.594, 0.92, 0.32], [0.0, 3.682, 0.32], [1.594, 6.443, 0.32], [-6.377, 3.682, 2.277], [3.188, 3.682, 2.277], [-3.188, 3.682, 2.277], [-1.594, 6.443, 2.277], [-1.594, 0.92, 2.277], [0.0, 3.682, 2.277], [1.594, 6.443, 2.277], [-4.783, 2.761, 2.917], [-3.188, 5.522, 2.917], [-1.594, 2.761, 2.917], [0.0, 5.522, 2.917], [0.0, 0.0, 2.917], [1.594, 2.761, 2.917], [3.188, 5.522, 2.917], [-4.782, 2.761, 4.866], [-3.19, 5.524, 4.866], [-1.593, 2.764, 4.866], [0.001, 5.524, 4.871], [0.0, 0.001, 4.864], [1.594, 2.763, 4.871], [3.189, 5.523, 4.871], [-6.376, 3.679, 5.51], [3.191, 3.682, 5.517], [-3.188, 3.683, 5.513], [-1.597, 6.446, 5.51], [-1.59, 0.924, 5.511], [-0.002, 3.682, 5.518], [1.595, 6.446, 5.517], [-3.187, 3.683, 7.46], [-1.593, 0.925, 7.459], [-1.596, 6.444, 7.458], [-6.374, 3.682, 7.458], [1.597, 6.449, 7.472], [-0.004, 3.683, 7.473], [3.192, 3.68, 7.472], [-0.007, 5.532, 8.092], [3.199, 5.528, 8.093], [1.594, 2.752, 8.091], [-3.179, 5.516, 8.118], [-4.779, 2.775, 8.118], [-1.605, 2.76, 8.12], [0.001, 0.002, 8.115], [0.002, 5.525, 10.05], [3.189, 5.524, 10.051], [1.595, 2.764, 10.049], [-4.784, 2.769, 10.072], [-3.182, 5.523, 10.072], [-1.596, 2.759, 10.076], [-1.592, 8.286, 10.06], [0.005, 3.685, 10.622], [1.594, 6.444, 10.626], [3.189, 3.686, 10.624], [-1.595, 6.452, 10.766], [-1.584, 0.919, 10.768], [-6.382, 3.678, 10.764], [-3.189, 3.683, 10.839], [0.451, 3.717, 12.573], [1.401, 6.02, 12.572], [2.913, 4.053, 12.573], [-1.062, 5.583, 12.658], [3.772, 6.405, 12.658], [2.061, 1.803, 12.655], [-6.598, 2.334, 12.574], [-0.334, 1.4, 12.567], [-2.649, 7.29, 12.561], [-1.897, 3.275, 12.703], [-4.189, 2.756, 12.699], [-3.491, 4.998, 12.688], [0.274, 5.057, 14.592], [2.642, 5.514, 14.594], [1.852, 3.235, 14.594], [-0.515, 2.756, 14.592], [1.042, 7.35, 14.598], [4.239, 3.704, 14.583], [1.05, 0.914, 14.586], [-1.337, 6.913, 14.587], [5.053, 5.98, 14.591], [-2.123, 4.614, 14.633], [-2.923, 2.289, 14.637], [-4.533, 4.148, 14.636], [-3.461, 5.064, 16.647], [-6.645, 2.304, 16.655], [5.311, 4.595, 16.651], [2.913, 4.133, 16.654], [0.521, 3.682, 16.655], [2.109, 1.842, 16.656], [-0.28, 1.379, 16.648], [-2.662, 0.904, 16.654], [1.329, 5.976, 16.655], [-1.057, 5.528, 16.652], [-1.861, 3.223, 16.648], [-4.254, 2.756, 16.652], [-2.135, 4.606, 18.668], [-5.317, 1.844, 18.676], [-1.34, 6.905, 18.682], [4.24, 3.685, 18.679], [1.847, 3.23, 18.678], [-4.527, 4.146, 18.67], [1.051, 0.926, 18.685], [-1.332, 0.464, 18.679], [2.654, 5.524, 18.679], [0.258, 5.067, 18.679], [-0.538, 2.766, 18.67], [-2.923, 2.303, 18.669], [-3.454, 5.069, 20.698], [-6.649, 2.304, 20.666], [5.301, 4.61, 20.684], [2.915, 4.143, 20.702], [0.517, 3.677, 20.704], [2.122, 1.845, 20.686], [-0.286, 1.393, 20.689], [-2.672, 0.931, 20.697], [1.321, 5.98, 20.691], [-1.071, 5.519, 20.691], [-1.871, 3.23, 20.706], [-4.248, 2.769, 20.686]]}}, {"contact_face": "(0001)", "contact_strains_percent": [-2.5, -2.5], "area_angstrom2": 35.2, "formula": "Co48Ga33N34", "electron_barrier_eV": 1.06, "hole_barrier_eV": 2.09, "interface_energy_J_per_m2": 2.42, "rough_electron_barrier_at_the_opposite_face_eV": 0.98, "k_mesh": [6, 6, 1], "largest_force_eV_per_angstrom": 0.073, "relaxation_settled": true, "thickest_mixed_layer_angstrom": 0.0, "contact_atoms": 48, "contact_atoms_over_3.6_angstrom_from_the_semiconductors": 29, "structure_from_the_learned_potential": {"lattice_angstrom": [[6.377, 0.0, 0.0], [3.188, 5.523, 0.0], [-2.161, -0.363, 35.257]], "species": ["Co", "Co", "Co", "Co", "Co", "Co", "Co", "Co", "Co", "Co", "Co", "Co", "Ga", "Co", "N", "N", "Ga", "Ga", "Ga", "Ga", "N", "N", "N", "N", "Ga", "Ga", "Ga", "Ga", "N", "N", "N", "N", "Ga", "Ga", "Ga", "Ga", "N", "N", "N", "N", "Ga", "Ga", "Ga", "Ga", "N", "N", "N", "N", "Ga", "Ga", "Ga", "Ga", "N", "N", "N", "N", "Ga", "Ga", "Ga", "Ga", "N", "N", "N", "N", "Ga", "Ga", "Ga", "Ga", "N", "N", "N", "N", "Ga", "Ga", "Ga", "Ga", "N", "N", "N", "N", "Co", "Co", "Co", "Co", "Co", "Co", "Co", "Co", "Co", "Co", "Co", "Co", "Co", "Co", "Co", "Co", "Co", "Co", "Co", "Co", "Co", "Co", "Co", "Co", "Co", "Co", "Co", "Co", "Co", "Co", "Co", "Co", "Co", "Co", "Co"], "cartesian_positions_angstrom": [[5.115, 1.041, -13.004], [5.597, 3.379, -12.998], [2.826, 0.244, -12.984], [1.009, 1.809, -12.958], [3.288, 2.61, -12.997], [3.761, 4.994, -12.975], [7.865, 4.176, -12.971], [1.484, 0.577, -10.915], [4.176, 3.704, -11.074], [3.716, 1.313, -11.024], [6.047, 2.107, -10.924], [1.92, 2.866, -10.928], [6.417, 4.461, -10.858], [8.757, 5.251, -10.883], [5.032, 1.114, -9.872], [2.931, 3.862, -9.857], [4.804, 0.931, -7.979], [3.158, 3.708, -7.97], [1.597, 0.907, -8.377], [6.372, 3.638, -8.073], [3.18, -0.02, -7.532], [4.768, 2.785, -7.429], [0.044, 0.034, -7.437], [1.573, 2.706, -7.48], [0.022, 0.015, -5.494], [1.585, 2.736, -5.512], [3.178, -0.003, -5.534], [4.78, 2.77, -5.468], [4.777, 0.916, -4.891], [6.382, 3.684, -4.882], [1.61, 0.916, -4.863], [3.173, 3.683, -4.884], [4.783, 0.92, -2.917], [6.377, 3.682, -2.917], [1.594, 0.92, -2.917], [3.188, 3.682, -2.917], [0.0, 0.0, -2.277], [1.594, 2.761, -2.277], [3.188, 0.0, -2.277], [4.783, 2.761, -2.277], [0.0, 0.0, -0.32], [1.594, 2.761, -0.32], [3.188, 0.0, -0.32], [4.783, 2.761, -0.32], [4.783, 0.92, 0.32], [6.377, 3.682, 0.32], [1.594, 0.92, 0.32], [3.188, 3.682, 0.32], [4.783, 0.92, 2.277], [6.377, 3.682, 2.277], [1.594, 0.92, 2.277], [3.188, 3.682, 2.277], [0.0, 0.0, 2.917], [1.594, 2.761, 2.917], [3.188, 0.0, 2.917], [4.783, 2.761, 2.917], [0.002, 0.005, 4.863], [1.596, 2.762, 4.863], [3.187, 0.003, 4.863], [4.784, 2.764, 4.856], [4.782, 0.926, 5.511], [6.375, 3.681, 5.511], [1.595, 0.923, 5.52], [3.192, 3.684, 5.511], [3.193, 3.688, 7.446], [6.376, 3.681, 7.446], [4.779, 0.927, 7.447], [1.595, 0.925, 7.466], [7.977, 2.78, 8.096], [9.549, 5.524, 8.096], [6.387, 5.513, 8.097], [4.782, 2.765, 8.139], [1.594, 2.764, 10.032], [3.195, 5.527, 10.034], [6.378, 5.529, 10.034], [4.784, 2.766, 10.088], [1.597, 0.926, 10.529], [4.761, 0.915, 10.782], [3.193, 3.712, 10.782], [6.398, 3.669, 10.784], [1.594, 0.926, 12.432], [4.26, 4.075, 12.493], [3.91, 1.66, 12.495], [6.177, 2.564, 12.493], [6.571, 4.793, 12.51], [5.643, 0.202, 12.508], [2.131, 3.3, 12.51], [2.957, 0.655, 14.414], [7.521, 2.24, 14.415], [3.867, 5.4, 14.415], [7.97, 4.606, 14.442], [3.417, 3.008, 14.449], [5.675, 3.826, 14.449], [5.254, 1.461, 14.449], [4.328, 4.08, 16.399], [6.604, 4.87, 16.401], [5.696, 0.134, 16.4], [3.871, 1.712, 16.397], [1.594, 0.924, 16.392], [6.15, 2.501, 16.399], [2.048, 3.289, 16.401], [3.872, 5.393, 18.355], [2.959, 0.659, 18.354], [5.239, 1.45, 18.358], [3.416, 3.028, 18.358], [7.514, 2.239, 18.359], [5.694, 3.816, 18.362], [7.969, 4.605, 18.358], [4.331, 4.081, 20.332], [6.603, 4.871, 20.336], [5.695, 0.131, 20.316], [3.874, 1.706, 20.304], [1.591, 0.925, 20.312], [6.143, 2.499, 20.327], [2.052, 3.295, 20.314]]}, "structure_relaxed_in_r2scan": {"lattice_angstrom": [[6.377, 0.0, 0.0], [3.188, 5.523, 0.0], [-2.224, -0.233, 35.912]], "species": ["Co", "Co", "Co", "Co", "Co", "Co", "Co", "Co", "Co", "Co", "Co", "Co", "Ga", "Co", "N", "N", "Ga", "Ga", "Ga", "Ga", "N", "N", "N", "N", "Ga", "Ga", "Ga", "Ga", "N", "N", "N", "N", "Ga", "Ga", "Ga", "Ga", "N", "N", "N", "N", "Ga", "Ga", "Ga", "Ga", "N", "N", "N", "N", "Ga", "Ga", "Ga", "Ga", "N", "N", "N", "N", "Ga", "Ga", "Ga", "Ga", "N", "N", "N", "N", "Ga", "Ga", "Ga", "Ga", "N", "N", "N", "N", "Ga", "Ga", "Ga", "Ga", "N", "N", "N", "N", "Co", "Co", "Co", "Co", "Co", "Co", "Co", "Co", "Co", "Co", "Co", "Co", "Co", "Co", "Co", "Co", "Co", "Co", "Co", "Co", "Co", "Co", "Co", "Co", "Co", "Co", "Co", "Co", "Co", "Co", "Co", "Co", "Co", "Co", "Co"], "cartesian_positions_angstrom": [[5.181, 0.89, -13.092], [5.644, 3.232, -13.119], [2.885, 0.069, -13.099], [1.08, 1.671, -13.104], [3.35, 2.469, -13.092], [3.798, 4.85, -13.086], [7.897, 4.046, -13.09], [1.473, 0.482, -10.886], [4.248, 3.59, -11.138], [3.671, 1.168, -11.097], [6.064, 1.952, -10.976], [1.96, 2.731, -10.987], [6.461, 4.325, -10.812], [8.733, 5.123, -10.904], [4.997, 0.975, -9.892], [2.98, 3.785, -9.89], [4.794, 0.926, -7.999], [3.16, 3.699, -7.999], [1.594, 0.921, -8.303], [6.351, 3.667, -8.138], [3.175, -0.001, -7.496], [4.768, 2.779, -7.443], [0.032, 0.023, -7.44], [1.561, 2.737, -7.479], [0.02, 0.013, -5.499], [1.582, 2.75, -5.52], [3.181, 0.001, -5.527], [4.784, 2.773, -5.488], [4.783, 0.922, -4.878], [6.38, 3.687, -4.87], [1.606, 0.924, -4.861], [3.179, 3.685, -4.875], [4.783, 0.92, -2.917], [6.377, 3.682, -2.917], [1.594, 0.92, -2.917], [3.188, 3.682, -2.917], [0.0, 0.0, -2.277], [1.594, 2.761, -2.277], [3.188, 0.0, -2.277], [4.783, 2.761, -2.277], [0.0, 0.0, -0.32], [1.594, 2.761, -0.32], [3.188, 0.0, -0.32], [4.783, 2.761, -0.32], [4.783, 0.92, 0.32], [6.377, 3.682, 0.32], [1.594, 0.92, 0.32], [3.188, 3.682, 0.32], [4.783, 0.92, 2.277], [6.377, 3.682, 2.277], [1.594, 0.92, 2.277], [3.188, 3.682, 2.277], [0.0, 0.0, 2.917], [1.594, 2.761, 2.917], [3.188, 0.0, 2.917], [4.783, 2.761, 2.917], [0.005, 0.003, 4.872], [1.597, 2.761, 4.873], [3.189, 0.002, 4.872], [4.785, 2.763, 4.868], [4.785, 0.923, 5.501], [6.378, 3.683, 5.503], [1.598, 0.922, 5.515], [3.193, 3.683, 5.503], [3.189, 3.684, 7.456], [6.38, 3.682, 7.455], [4.782, 0.919, 7.453], [1.596, 0.921, 7.478], [7.973, 2.772, 8.091], [9.556, 5.521, 8.087], [6.388, 5.516, 8.094], [4.785, 2.76, 8.097], [1.599, 2.767, 10.051], [3.193, 5.522, 10.048], [6.382, 5.524, 10.058], [4.787, 2.764, 10.052], [1.597, 0.925, 10.576], [4.79, 0.928, 10.759], [3.197, 3.685, 10.739], [6.379, 3.68, 10.759], [1.565, 0.891, 12.567], [4.216, 4.057, 12.558], [3.853, 1.615, 12.584], [6.147, 2.514, 12.58], [6.561, 4.769, 12.69], [5.61, 0.139, 12.669], [2.061, 3.271, 12.709], [2.912, 0.621, 14.6], [7.465, 2.173, 14.612], [3.845, 5.342, 14.586], [7.935, 4.563, 14.653], [3.388, 2.975, 14.605], [5.647, 3.763, 14.601], [5.194, 1.409, 14.6], [4.303, 4.077, 16.708], [6.58, 4.867, 16.705], [5.68, 0.14, 16.702], [3.855, 1.706, 16.709], [1.577, 0.923, 16.709], [6.134, 2.503, 16.706], [2.031, 3.286, 16.708], [3.846, 5.368, 18.713], [2.933, 0.635, 18.713], [5.212, 1.427, 18.714], [3.386, 2.998, 18.707], [7.489, 2.212, 18.719], [5.667, 3.79, 18.705], [7.944, 4.582, 18.703], [4.319, 4.095, 20.777], [6.591, 4.876, 20.799], [5.682, 0.15, 20.802], [3.861, 1.721, 20.806], [1.582, 0.934, 20.825], [6.132, 2.52, 20.812], [2.041, 3.307, 20.819]]}}], "notes_on_the_results": {"notes": ["the search could add or remove atoms at the chemical potentials given, as if from a reservoir, and the interface energy includes what that gained; had the two crystals been their only source, with pure elements left over, the same cells would give 2.36 J/m², or less if those elements reacted in turn", "the learned potential has no spin; in r²SCAN the moments were started parallel, and some may have turned over; no other start was tried, though another order may lie lower, and the real crystal may be antiferromagnetic or nonmagnetic"]}, "run_times": ["structure search with the learned potential PET-MAD, 2 runs (115 to 210 atoms): 702 to 1,510 s each on 16 vCPUs (AMD EPYC).", "r²SCAN relaxation in our DFT code (210 atoms): 1,024 s on 16 vCPUs (AMD EPYC).", "r²SCAN single point in our DFT code (210 atoms): 8,147 s on 60 vCPUs (Intel Xeon).", "r²SCAN relaxation in our DFT code (115 atoms): 2,482 s on 16 vCPUs (AMD EPYC).", "r²SCAN single point in our DFT code (115 atoms): 671 s on 16 vCPUs (AMD EPYC).", "r²SCAN relaxation of the bulk contact, strained and unstrained, in our DFT code, 2 runs (2 atoms): 14 s each on 4 vCPUs (AMD EPYC)."]}